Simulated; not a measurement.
{"formula": "ZrSi", "space_group": "Cmcm", "property": "core-level shift in X-ray photoemission", "of": {"line": "Si 2p", "reference": "silicon, in space group 227"}, "method": {"name": "r²SCAN without spin–orbit coupling, with a core electron lifted to the Fermi level on one atom in a supercell of 48 atoms, and the valence electrons relaxed (ΔSCF). Our own script subtracts the reference crystal's result", "program": "VASP 6.6.1, with our DFT code and pydefect 0.10.1 for a charged supercell's images", "known_error": "In our tests on 43 lines of metals it missed the measured shifts by 0.3 eV on average, and Pd's and Pt's in intermetallics were about 0.6 too high."}, "notes": ["The reference is counted from its valence band's top, so the shift is higher than it would be from its Fermi level, by up to its gap. The reference's hole is corrected for its periodic images, and that is subtracted with it.", "A positive shift is a higher binding energy than the reference's. The initial-state part is from the level's depth in the ground state, and the screening part is positive where the hole is screened less well than in the reference. Satellites, vibrations and surfaces are left out.", "The level's depth is from the crystal's own cell, and the screening part from two runs of the supercell with the same settings, with the hole and without. There the hole's atom is a species of its own, and the others may have softer PAW files.", "The reference was calculated at its measured structure."], "structure": {"cell": {"a": 3.768, "b": 9.945, "c": 3.761}, "sites": [["Zr", "4c", 0, 0.1451, 0.25], ["Si", "4c", 0, 0.4221, 0.25]], "relaxed_in": "r²SCAN", "starting_structure": "a measured one from the Crystallography Open Database"}, "values": {"binding_energy_from_the_fermi_level_eV": 98.92, "binding_energy_shift_eV": 0.13, "initial_state_part_eV": 0.39, "screening_part_eV": -0.25, "counted_from": "the Fermi level", "reference_counted_from": "the valence band's top"}, "ground_state": {"method": "r²SCAN", "program": "our DFT code", "energy_above_hull_meV_per_atom": 0, "magnetic_order": "none"}, "run_times": {"this_property": ["Our DFT code, r²SCAN DFPT permittivity and Born charges with their ground state (2 atoms, 9×9×9 k-mesh, 9×9×9 k-mesh for the density and further k-points of its own for the field's response): 3 s on 4 vCPUs (AMD EPYC).", "pydefect, image-charge correction: 2 s on 4 vCPUs (AMD EPYC).", "Its runs, timed or not, include those on its reference."]}}